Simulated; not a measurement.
{"material": "amorphous Hf₁O₁.₇₁N₀.₁₉ on monolayer WSe₂", "family": "amorphous insulators on monolayer channels", "design": {"channel": "WSe2", "host": "Hf", "guest": null, "share": 0.3, "nitrogen": 0.1}, "what": "one periodic stack of amorphous Hf₁O₁.₇₁N₀.₁₉ and monolayer WSe₂, with two interfaces", "formula": "Hf41W12H8N8O74Se24", "method": "A stack is periodic, with one perfect trigonal prismatic sheet of 12 formula units between the two faces of a film of the insulator. The film was melted and quenched alone by the learned potential PET-MAD, with every mass set to 25 u, and four hydrogens on each face, which extra anions balance (two H₂O in an oxide). Restraints kept it within 21 Å, the anions apart, and each hydrogen on an anion near its face. That potential, with D3's dispersion, laid the sheet on the film and set the stack's height. Then r²SCAN+rVV10 relaxed its atoms for up to about eight steps at Γ, and r²SCAN at one other k-point lined up the sheet and the film's middle by the potentials at their atoms. The insulator's edges are medians over 6 cells of the glass alone, which PET-MAD quenched and r²SCAN relaxed. They are from PBE0 with 1/ε∞ of exact exchange, in one snapshot of PET-MAD's zero-point and 300 K vibrations. The sheet is cut from the 2H crystal, as r²SCAN+rVV10 relaxes that. Its edges are the free sheet's in HSE06, each moved as spin–orbit coupling moves r²SCAN's. The code is our DFT code, but for the crystal, the spin–orbit shifts and the glass's ε∞, which are VASP's.", "check_against_measurements": {"summary": "This method failed its check, against 20 barriers for holes by photoemission on MoS₂ and WS₂ of one or more layers. A change of insulator was 1.31 eV off (root mean square), where 0.5 was allowed and predicting no change gives 1.28. The values were 1.0 eV off, and the worst, one each of TiO₂ and ZnO, 2.5 eV. Three changes of channel on silica were 0.95 eV off, against 0.57. Six conduction edges by internal photoemission were from 0.4 eV too low to 1.4 eV too high. These figures are from before hydrogen was tethered to the anions in the melt. The channel's gap, which the barrier for electrons subtracts, is unchecked, as are the density, the permittivity and the bonds.", "properties": {}}, "caveats": ["The barriers rest on the dipoles of the film's faces, which the potential and the assumed amount of hydrogen set, and the standard errors leave that out. The potential feels no long-range field, and nothing keeps a film unpolarised. So a stack's barriers are for the film's middle, between faces whose own can differ by 2 eV. An insulator that is grown on a sheet may meet it quite differently, and its screening of the sheet's gap isn't included.", "A stack has a gap if r²SCAN gives it over 0.3 eV at its one k-point. The others are averaged in, and the mean is unsound if they are the majority.", "By our own rule, a cell is partly crystallised if its cations' strongest Bragg peak is over half a perfect crystal's. Glassy ones have 0.15 to 0.4 of it, and some lie between.", "The hybrid's gaps of these glasses can miss those of real films by about 2 eV either way. Silica's is 9.9 eV against a measured 8.9 (Afanas'ev and Stesmans, 2000).", "The quick quench leaves defects in some films, such as molecules of water, or silicon with under four anions."], "this_stack": {"electron_barrier_ev": 1.637, "hole_barrier_ev": 1.896, "r2scan_gap_at_one_k_point_ev": 2.294}, "mean_of_all_stacks": {"electron_barrier_ev": 1.568, "hole_barrier_ev": 1.964, "percent_with_a_gap": 100.0}, "partly_crystallised": false, "strongest_bragg_peak_of_the_cations": 0.254, "closest_pair_across_without_hydrogen": {"atoms": "Se–O", "angstrom": 3.05}, "hydrogens_on_no_anion": 0, "quench_ps": 14.1, "structure_from_learned_potential": {"lattice_angstrom": [[11.424, 0.0, 0.0], [-5.712, 9.894, 0.0], [0.0, 0.0, 25.316]], "sites_fractional": [["W", 0.1734, 0.6641, 0.0653], ["Se", 0.8414, 0.3319, 0.9994], ["Se", 0.8401, 0.3306, 0.131], ["W", 0.3407, 0.9981, 0.065], ["Se", 0.0073, 0.6643, 0.9995], ["Se", 0.0073, 0.6649, 0.1312], ["W", 0.174, 0.1644, 0.0652], ["Se", 0.8409, 0.8301, 0.9989], ["Se", 0.8407, 0.8319, 0.1307], ["W", 0.3408, 0.4984, 0.0655], ["Se", 0.0086, 0.1657, 0.9992], ["Se", 0.0074, 0.1641, 0.1303], ["W", 0.5062, 0.8292, 0.0646], ["Se", 0.1742, 0.4978, 0.9997], ["Se", 0.1738, 0.4979, 0.1312], ["W", 0.5083, 0.3318, 0.0652], ["Se", 0.1738, 0.9978, 0.9995], ["Se", 0.1743, 0.9979, 0.1307], ["W", 0.674, 0.6642, 0.0652], ["Se", 0.3415, 0.3319, 0.0003], ["Se", 0.3408, 0.3309, 0.131], ["W", 0.8423, 0.9977, 0.0641], ["Se", 0.5072, 0.6635, 0.9992], ["Se", 0.5077, 0.6649, 0.131], ["W", 0.6741, 0.166, 0.0647], ["Se", 0.3399, 0.8306, 0.9994], ["Se", 0.341, 0.8314, 0.1305], ["W", 0.8409, 0.4982, 0.0655], ["Se", 0.5073, 0.1648, 0.9993], ["Se", 0.5074, 0.1648, 0.1304], ["W", 0.007, 0.8307, 0.0652], ["Se", 0.6747, 0.498, 0.9995], ["Se", 0.674, 0.4981, 0.1311], ["W", 0.0075, 0.3315, 0.0653], ["Se", 0.674, 0.9978, 0.9992], ["Se", 0.6742, 0.9973, 0.1284], ["O", 0.6886, 0.2354, 0.6072], ["Hf", 0.5149, 0.2469, 0.6218], ["Hf", 0.7773, 0.7031, 0.3365], ["O", 0.0842, 0.2287, 0.4025], ["O", 0.1788, 0.9406, 0.6095], ["O", 0.6059, 0.8523, 0.6346], ["O", 0.4498, 0.3903, 0.6381], ["O", 0.8194, 0.4357, 0.4696], ["N", 0.1787, 0.5176, 0.6298], ["O", 0.1099, 0.2164, 0.6672], ["Hf", 0.6911, 0.254, 0.4278], ["O", 0.8995, 0.8002, 0.7976], ["Hf", 0.4166, 0.9767, 0.3668], ["O", 0.5567, 0.0361, 0.2288], ["O", 0.671, 0.9512, 0.4363], ["Hf", 0.0477, 0.7968, 0.754], ["Hf", 0.1076, 0.9239, 0.3336], ["O", 0.0173, 0.9754, 0.3946], ["O", 0.0857, 0.6207, 0.7589], ["Hf", 0.1338, 0.0515, 0.654], ["Hf", 0.4329, 0.6103, 0.7596], ["Hf", 0.8778, 0.0488, 0.4213], ["O", 0.8531, 0.1264, 0.3416], ["N", 0.1178, 0.1102, 0.3046], ["Hf", 0.9125, 0.5821, 0.4099], ["O", 0.282, 0.7945, 0.6151], ["O", 0.2557, 0.1362, 0.477], ["Hf", 0.5368, 0.5106, 0.4276], ["O", 0.7487, 0.1061, 0.7441], ["Hf", 0.9167, 0.0225, 0.2967], ["Hf", 0.2593, 0.3943, 0.6365], ["Hf", 0.2227, 0.3051, 0.811], ["O", 0.3828, 0.8081, 0.4122], ["O", 0.1642, 0.3148, 0.5608], ["O", 0.3436, 0.3661, 0.4026], ["O", 0.4044, 0.2908, 0.3001], ["Hf", 0.2124, 0.756, 0.4536], ["Hf", 0.0499, 0.5237, 0.6855], ["N", 0.5751, 0.5507, 0.7584], ["Hf", 0.8197, 0.701, 0.5033], ["O", 0.7054, 0.2891, 0.2659], ["O", 0.0169, 0.1149, 0.4914], ["Hf", 0.6171, 0.9182, 0.7128], ["Hf", 0.6018, 0.3472, 0.3184], ["O", 0.5371, 0.6852, 0.4507], ["Hf", 0.9362, 0.1385, 0.7184], ["O", 0.87, 0.6492, 0.7211], ["Hf", 0.8394, 0.6059, 0.6416], ["Hf", 0.1046, 0.7601, 0.5703], ["O", 0.3998, 0.4404, 0.495], ["O", 0.1372, 0.4069, 0.3318], ["O", 0.7066, 0.5325, 0.2964], ["O", 0.415, 0.7271, 0.6998], ["O", 0.8154, 0.0637, 0.2405], ["O", 0.9698, 0.7186, 0.35], ["O", 0.8607, 0.4387, 0.66], ["O", 0.5651, 0.6275, 0.3556], ["Hf", 0.5226, 0.4844, 0.5582], ["Hf", 0.2123, 0.2946, 0.4723], ["O", 0.6591, 0.7117, 0.5521], ["O", 0.3412, 0.1406, 0.6675], ["Hf", 0.3978, 0.7151, 0.6179], ["Hf", 0.6763, 0.0922, 0.2923], ["O", 0.4879, 0.8489, 0.5499], ["Hf", 0.6232, 0.839, 0.504], ["N", 0.7599, 0.9925, 0.5515], ["Hf", 0.7854, 0.8454, 0.6117], ["O", 0.6847, 0.4548, 0.5922], ["O", 0.855, 0.3994, 0.3732], ["Hf", 0.2205, 0.2949, 0.3394], ["Hf", 0.9472, 0.1445, 0.5635], ["Hf", 0.3382, 0.9532, 0.6633], ["O", 0.6065, 0.3116, 0.6979], ["O", 0.8506, 0.2144, 0.4354], ["N", 0.5379, 0.9178, 0.3266], ["O", 0.1981, 0.2337, 0.8821], ["O", 0.8225, 0.1339, 0.6417], ["O", 0.7704, 0.8804, 0.357], ["O", 0.0459, 0.1812, 0.7815], ["O", 0.294, 0.5054, 0.8133], ["O", 0.8011, 0.9235, 0.7017], ["O", 0.1256, 0.4162, 0.4704], ["O", 0.9177, 0.8496, 0.2858], ["Hf", 0.0866, 0.9509, 0.463], ["Hf", 0.7882, 0.3774, 0.5463], ["O", 0.4458, 0.274, 0.5511], ["O", 0.5996, 0.3721, 0.3968], ["O", 0.1615, 0.9485, 0.8189], ["O", 0.3481, 0.2548, 0.7787], ["O", 0.0938, 0.5865, 0.4114], ["O", 0.3253, 0.4397, 0.7127], ["O", 0.9197, 0.305, 0.5504], ["Hf", 0.4728, 0.372, 0.7231], ["O", 0.8511, 0.8737, 0.474], ["O", 0.2937, 0.9767, 0.3109], ["O", 0.6471, 0.5181, 0.4956], ["O", 0.6039, 0.796, 0.7728], ["O", 0.5991, 0.1695, 0.3488], ["O", 0.0366, 0.9409, 0.7116], ["Hf", 0.6209, 0.0293, 0.5953], ["O", 0.2401, 0.9131, 0.5092], ["O", 0.2097, 0.6684, 0.523], ["O", 0.4046, 0.5569, 0.5887], ["Hf", 0.1081, 0.4738, 0.547], ["O", 0.4497, 0.0601, 0.5821], ["O", 0.2037, 0.9091, 0.4058], ["O", 0.9762, 0.01, 0.6053], ["O", 0.7167, 0.6847, 0.6606], ["Hf", 0.7529, 0.7336, 0.7456], ["O", 0.2441, 0.8889, 0.7289], ["O", 0.6348, 0.2116, 0.5066], ["O", 0.4783, 0.0915, 0.4348], ["O", 0.7635, 0.6377, 0.4132], ["N", 0.9029, 0.7484, 0.5794], ["Hf", 0.5644, 0.8002, 0.3801], ["O", 0.973, 0.5453, 0.5624], ["N", 0.5448, 0.0349, 0.6743], ["N", 0.0062, 0.7342, 0.4751], ["O", 0.0457, 0.6855, 0.651], ["Hf", 0.0209, 0.3779, 0.396], ["Hf", 0.4107, 0.1075, 0.5072], ["Hf", 0.7482, 0.2414, 0.6872], ["O", 0.9566, 0.3283, 0.7146], ["H", 0.35, 0.2, 0.2857], ["H", 0.7809, 0.0327, 0.2051], ["H", 0.7448, 0.334, 0.2331], ["H", 0.4788, 0.9476, 0.2313], ["H", 0.2393, 0.0308, 0.8059], ["H", 0.2506, 0.2664, 0.914], ["H", 0.1019, 0.9733, 0.8366], ["H", 0.144, 0.6129, 0.7845]]}, "structure_after_r2scan": {"lattice_angstrom": [[11.424, 0.0, 0.0], [-5.712, 9.894, 0.0], [0.0, 0.0, 25.316]], "sites_fractional": [["W", 0.1925, 0.6859, 0.0624], ["Se", 0.86, 0.3534, 0.9966], ["Se", 0.8592, 0.3525, 0.1286], ["W", 0.3602, 0.0201, 0.0626], ["Se", 0.0261, 0.6861, 0.9965], ["Se", 0.0265, 0.6864, 0.1287], ["W", 0.1925, 0.1859, 0.0625], ["Se", 0.86, 0.8522, 0.9961], ["Se", 0.8598, 0.8533, 0.1283], ["W", 0.3598, 0.5201, 0.0626], ["Se", 0.027, 0.187, 0.9961], ["Se", 0.0262, 0.1856, 0.1284], ["W", 0.5253, 0.8515, 0.0619], ["Se", 0.1927, 0.5193, 0.9965], ["Se", 0.1929, 0.5195, 0.1286], ["W", 0.5269, 0.3526, 0.0626], ["Se", 0.1931, 0.0194, 0.9966], ["Se", 0.1931, 0.0196, 0.1286], ["W", 0.6929, 0.6863, 0.0624], ["Se", 0.3604, 0.3534, 0.9971], ["Se", 0.3597, 0.3528, 0.1285], ["W", 0.861, 0.0197, 0.0615], ["Se", 0.5262, 0.6855, 0.9961], ["Se", 0.5264, 0.6865, 0.1285], ["W", 0.6924, 0.1869, 0.0622], ["Se", 0.3589, 0.8528, 0.9963], ["Se", 0.3595, 0.8525, 0.1282], ["W", 0.8599, 0.52, 0.0627], ["Se", 0.526, 0.1863, 0.9962], ["Se", 0.5266, 0.1867, 0.1288], ["W", 0.0264, 0.8527, 0.0625], ["Se", 0.6934, 0.5196, 0.9966], ["Se", 0.693, 0.5198, 0.1286], ["W", 0.0264, 0.3525, 0.0626], ["Se", 0.6928, 0.0196, 0.9961], ["Se", 0.693, 0.0188, 0.1261], ["O", 0.6804, 0.2307, 0.6084], ["Hf", 0.5069, 0.242, 0.6218], ["Hf", 0.7742, 0.6979, 0.3374], ["O", 0.0806, 0.2235, 0.4033], ["O", 0.1722, 0.9366, 0.6097], ["O", 0.601, 0.848, 0.6346], ["O", 0.4418, 0.3849, 0.6381], ["O", 0.8119, 0.4293, 0.4714], ["N", 0.1738, 0.5132, 0.6301], ["O", 0.1006, 0.2101, 0.667], ["Hf", 0.6866, 0.2469, 0.4296], ["O", 0.8929, 0.7925, 0.798], ["Hf", 0.4123, 0.9722, 0.3677], ["O", 0.5593, 0.0349, 0.2281], ["O", 0.6662, 0.9462, 0.4365], ["Hf", 0.0406, 0.7871, 0.7541], ["Hf", 0.1038, 0.9177, 0.3343], ["O", 0.0138, 0.971, 0.3951], ["O", 0.0769, 0.6115, 0.7593], ["Hf", 0.1268, 0.0457, 0.6548], ["Hf", 0.4257, 0.6035, 0.7606], ["Hf", 0.8727, 0.0429, 0.4217], ["O", 0.8518, 0.1218, 0.3428], ["N", 0.1143, 0.1048, 0.305], ["Hf", 0.9066, 0.5748, 0.4111], ["O", 0.2749, 0.7895, 0.6161], ["O", 0.2509, 0.1305, 0.4777], ["Hf", 0.5317, 0.5055, 0.428], ["O", 0.7404, 0.0998, 0.7444], ["Hf", 0.9139, 0.0165, 0.2974], ["Hf", 0.2528, 0.3885, 0.6375], ["Hf", 0.2186, 0.2983, 0.8109], ["O", 0.3795, 0.803, 0.4127], ["O", 0.1598, 0.3094, 0.5616], ["O", 0.3391, 0.3596, 0.4034], ["O", 0.401, 0.2868, 0.3022], ["Hf", 0.209, 0.7505, 0.4543], ["Hf", 0.043, 0.5179, 0.6853], ["N", 0.5672, 0.5444, 0.758], ["Hf", 0.8134, 0.6949, 0.5035], ["O", 0.7077, 0.2871, 0.2686], ["O", 0.0128, 0.1082, 0.4917], ["Hf", 0.6108, 0.9111, 0.7129], ["Hf", 0.5984, 0.3411, 0.3199], ["O", 0.5331, 0.68, 0.4507], ["Hf", 0.9285, 0.1346, 0.7187], ["O", 0.8607, 0.6401, 0.7221], ["Hf", 0.8319, 0.5994, 0.6424], ["Hf", 0.0986, 0.7558, 0.5707], ["O", 0.394, 0.4371, 0.4955], ["O", 0.1349, 0.4041, 0.3332], ["O", 0.7038, 0.5266, 0.2984], ["O", 0.4093, 0.7184, 0.6995], ["O", 0.8131, 0.0591, 0.2416], ["O", 0.9652, 0.7126, 0.3518], ["O", 0.8543, 0.4324, 0.6591], ["O", 0.5607, 0.6217, 0.3559], ["Hf", 0.5161, 0.4809, 0.5585], ["Hf", 0.2086, 0.2891, 0.4726], ["O", 0.6531, 0.7067, 0.5522], ["O", 0.3345, 0.1363, 0.669], ["Hf", 0.3913, 0.7108, 0.6179], ["Hf", 0.6745, 0.0882, 0.293], ["O", 0.4828, 0.8464, 0.5499], ["Hf", 0.6168, 0.8339, 0.5041], ["N", 0.7549, 0.9872, 0.5516], ["Hf", 0.7795, 0.8399, 0.6119], ["O", 0.6784, 0.4506, 0.5924], ["O", 0.8502, 0.3929, 0.3749], ["Hf", 0.2156, 0.2896, 0.3402], ["Hf", 0.9429, 0.1384, 0.5633], ["Hf", 0.3309, 0.9481, 0.6646], ["O", 0.6005, 0.3074, 0.6978], ["O", 0.8469, 0.2085, 0.4368], ["N", 0.5345, 0.915, 0.3272], ["O", 0.1955, 0.2236, 0.8815], ["O", 0.8147, 0.1294, 0.6419], ["O", 0.7657, 0.8746, 0.3575], ["O", 0.0416, 0.1762, 0.7808], ["O", 0.2903, 0.4979, 0.8152], ["O", 0.796, 0.9195, 0.7025], ["O", 0.1202, 0.4097, 0.4709], ["O", 0.9156, 0.8443, 0.287], ["Hf", 0.0817, 0.9452, 0.4635], ["Hf", 0.7836, 0.3716, 0.5481], ["O", 0.4432, 0.2706, 0.5504], ["O", 0.5965, 0.367, 0.3979], ["O", 0.15, 0.9277, 0.8223], ["O", 0.3447, 0.2481, 0.7801], ["O", 0.0884, 0.5809, 0.4128], ["O", 0.3155, 0.4286, 0.7149], ["O", 0.9143, 0.2989, 0.5516], ["Hf", 0.4649, 0.3643, 0.7237], ["O", 0.8458, 0.8677, 0.474], ["O", 0.29, 0.9724, 0.3115], ["O", 0.6403, 0.5131, 0.4958], ["O", 0.5968, 0.7884, 0.7733], ["O", 0.5952, 0.1636, 0.3501], ["O", 0.0297, 0.9293, 0.7107], ["Hf", 0.6165, 0.0261, 0.5951], ["O", 0.2354, 0.9076, 0.5098], ["O", 0.2056, 0.6626, 0.5235], ["O", 0.3977, 0.5524, 0.5893], ["Hf", 0.1027, 0.4681, 0.5474], ["O", 0.4421, 0.0559, 0.5833], ["O", 0.1994, 0.9032, 0.4065], ["O", 0.9691, 0.0041, 0.6061], ["O", 0.7111, 0.6801, 0.6611], ["Hf", 0.7463, 0.728, 0.746], ["O", 0.2389, 0.882, 0.7304], ["O", 0.6319, 0.2015, 0.5087], ["O", 0.4742, 0.0869, 0.4361], ["O", 0.7585, 0.6317, 0.4139], ["N", 0.8968, 0.7425, 0.58], ["Hf", 0.5598, 0.7948, 0.38], ["O", 0.9691, 0.5401, 0.5636], ["N", 0.5366, 0.0264, 0.6742], ["N", 0.0018, 0.7281, 0.4767], ["O", 0.0389, 0.6809, 0.653], ["Hf", 0.0167, 0.3723, 0.3968], ["Hf", 0.405, 0.1013, 0.5082], ["Hf", 0.7404, 0.2362, 0.6879], ["O", 0.9484, 0.3232, 0.7153], ["H", 0.3473, 0.1981, 0.2859], ["H", 0.7785, 0.0326, 0.2059], ["H", 0.7541, 0.3382, 0.2377], ["H", 0.479, 0.9475, 0.23], ["H", 0.2322, 0.0097, 0.8123], ["H", 0.2558, 0.2522, 0.9113], ["H", 0.0891, 0.953, 0.8386], ["H", 0.1248, 0.5966, 0.7875]]}, "definitions": "The barrier for holes is the channel's valence edge less the insulator's, and that for electrons is the insulator's conduction edge less the channel's. By our own rule, the glass's valence edge passes over one filled level for every 20 anions, which in oxides usually puts it 0.2 to 0.7 eV under the highest, and with nitrogen can put it further. Its conduction edge passes over up to as many empty levels that are spread over fewer than ten atoms.", "run_times": ["r²SCAN and HSE06 on the channel in our DFT code, 2 runs (3 to 12 atoms): 24 to 45 s each on 16 vCPUs (AMD EPYC, Intel Xeon).", "melt, quench and vibrations of the glass with PET-MAD, 6 runs (99 atoms): 1,754 to 2,446 s each on 4 vCPUs (AMD EPYC).", "r²SCAN relaxation of the glass in our DFT code, 6 runs (99 atoms): 129 to 827 s each on 16 vCPUs (AMD EPYC, Intel Xeon).", "levels of the glass in our DFT code, once with HSE06 and twice with dielectric-dependent PBE0, 6 runs (99 atoms): 423 to 873 s each on 16 vCPUs (AMD EPYC, Intel Xeon).", "melt and quench of the film with PET-MAD, 16 runs (131 atoms): 1,026 to 1,591 s each on 4 vCPUs (AMD EPYC, Intel Xeon).", "relaxation of the sheet on the film with PET-MAD and D3, 16 runs (167 atoms): 331 to 886 s each on 4 vCPUs (AMD EPYC).", "r²SCAN+rVV10 relaxation of the stack in our DFT code, 16 runs (167 atoms): 111 to 296 s each on 16 vCPUs (AMD EPYC, Intel Xeon)."]}